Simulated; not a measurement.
{"formula": "BiTe", "space_group": "P-3m1", "property": "plasma frequency and Fermi velocity", "method": {"name": "r²SCAN+rVV10", "program": "The DFT code and BoltzTraP2 26.3.1", "known_error": "In our tests on 28 metals, its plasma frequencies missed the measured ones by 13% in the median and were mostly too high, most of all in the magnets Fe and FeSn, at 1.7 and 2.6 times the measured."}, "caution": "Some of these results are doubtful; see the notes after them.", "values": {"plasma_frequency_eV": null, "rms_fermi_velocity_1e5_m_per_s": null, "resistivity_times_mean_free_path_1e-16_ohm_m2": null}, "structure": {"cell": {"a": 4.422, "c": 24.748}, "sites": [["Bi", "2c", 0, 0, 0.1278], ["Bi", "2d", "1/3", "2/3", 0.2911], ["Bi", "2d", "1/3", "2/3", 0.5335], ["Te", "2c", 0, 0, 0.3604], ["Te", "2d", "1/3", "2/3", 0.0593], ["Te", "2d", "1/3", "2/3", 0.7902]], "relaxed_in": "r²SCAN+rVV10", "starting_structure": "a measured one from the Crystallography Open Database"}, "ground_state": {"method": "r²SCAN+rVV10", "program": "dft", "energy_above_hull_meV_per_atom": 3, "magnetic_order": "none"}, "notes_on_the_results": {"notes": ["BoltzTraP2 interpolated the bands from 1117 irreducible k-points. The sums over the Fermi surface are at 300 K, without spin–orbit coupling. The plasma frequency is Drude's, unscreened. All electrons are taken to have one mean free path λ, which isn't calculated. Correlations that make electrons heavier are left out. The figures below failed a check, so they are only a guide, and aren't given as values.", "The plasma frequency is 0.37 eV in the ab plane and 0.16 along c, with a root mean square of 0.32. The root-mean-square velocity is 2.83 × 10⁵ m/s.", "The resistivity times λ is 1200 × 10⁻¹⁶ Ω m² in the ab plane and 4000 along c, with a harmonic mean of 1600. A product of over 999 isn't given as a value, since it is only rough, and the k-mesh's noise can make it far too low.", "These figures aren't settled: between the two densest k-meshes that were used, the lowest, the middle and the highest plasma frequency differ by 0.02, 0.04 and 0.04 eV, and their root mean square by 12%.", "A plasma frequency under 0.2 eV may be mostly the k-mesh's noise.", "The remaining notes are on the crystal's structure and ground state.", "The ground state's bands, in r²SCAN+rVV10, touch or overlap only slightly, and that functional can close a real gap.", "Spin–orbit coupling takes the ground state's density of states at the Fermi level from 0.02 to 0.07 per eV per atom."]}, "run_times": {"this_property": ["r²SCAN+rVV10 single point with band energies, 9 runs (12 atoms, 98 k-points): from 14 s (bands at 27 k-points) to 3.6 min (bands at 1,117 k-points) on 16 vCPUs, summing to 11 min.", "BoltzTraP2, band interpolation and Boltzmann transport, 5 runs (12 atoms, 6 bands): from 2 s (27 irreducible k-points) to 7 s (1,117 irreducible k-points) on 4 vCPUs (AMD EPYC), summing to 17 s.", "Together these used 2.9 vCPU-hours."]}}